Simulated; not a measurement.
{"formula": "YFe6Si6", "space_group": "P6/mmm", "property": "plasma frequency and Fermi velocity", "method": {"name": "r²SCAN", "program": "The DFT code and BoltzTraP2 26.3.1", "known_error": "In our tests on 28 metals, its plasma frequencies missed the measured ones by 13% in the median and were mostly too high, most of all in the magnets Fe and FeSn, at 1.7 and 2.6 times the measured."}, "notes": ["BoltzTraP2 interpolated the bands from 630 irreducible k-points. The sums over the Fermi surface are at 300 K, without spin–orbit coupling. The plasma frequency is Drude's, unscreened. All electrons are taken to have one mean free path λ, which isn't calculated. Correlations that make electrons heavier are left out.", "These are the figures of the magnetic order that is given, and can change much with that order.", "The remaining notes are on the crystal's structure and ground state.", "r²SCAN puts the magnetic metals Cr, Fe and Co too low in energy beside many of their compounds, so one that has been made can seem unstable, most of all where that element is among its competing phases.", "r²SCAN can give a metal moments that are too large, or that the real one lacks, and can choose the wrong order."], "caution": "The crystal's structure or ground state is in some doubt; see the notes after the results.", "values": {"plasma_frequency_eV": 2.1, "rms_fermi_velocity_1e5_m_per_s": 2.55, "resistivity_times_mean_free_path_1e-16_ohm_m2": 30.3, "lowest_plasma_frequency_eV": 1.68, "highest_plasma_frequency_eV": 2.28, "resistivity_times_mean_free_path_along_best_axis_1e-16_ohm_m2": 26.9, "resistivity_times_mean_free_path_along_worst_axis_1e-16_ohm_m2": 40.8}, "structure": {"cell": {"a": 4.964, "c": 7.907}, "sites": [["Y", "1a", 0, 0, 0], ["Fe", "6i", 0.5, 0, 0.2517], ["Si", "2c", "1/3", "2/3", 0], ["Si", "2d", "1/3", "2/3", 0.5], ["Si", "2e", 0, 0, 0.3516]], "relaxed_in": "r²SCAN", "starting_structure": "a guess, made by putting other elements into a known structure and scaling its cell"}, "ground_state": {"method": "r²SCAN", "program": "dft", "energy_above_hull_meV_per_atom": 41, "magnetic_order": "antiferromagnetic"}, "notes_on_the_results": {"notes": ["The plasma frequency is 2.28 eV in the ab plane and 1.68 along c, with a root mean square of 2.10. On their own k-mesh, these sums have 0.34 states per eV and atom at the Fermi level.", "The resistivity times λ is 26.9 × 10⁻¹⁶ Ω m² in the ab plane and 40.8 along c, with a harmonic mean of 30.3.", "The remaining notes are on the crystal's structure and ground state.", "Another structure of this formula, one built by analogy with a form of YFe₆Ge₆, in space group Cmcm, lies 8 meV per atom below the crystal."]}, "run_times": {"this_property": ["r²SCAN single point with band energies, 7 runs (13 atoms, 700 k-points, spin-polarised): from 19 s (bands at 56 k-points) to 51 s (bands at 630 k-points) on 16 vCPUs (AMD EPYC), summing to 4.4 min.", "BoltzTraP2, band interpolation and Boltzmann transport, 4 runs (13 atoms, 10 bands): from 4 s (56 irreducible k-points) to 7 s (630 irreducible k-points) on 4 vCPUs (AMD EPYC), summing to 20 s.", "Together these used 72 vCPU-minutes."]}}